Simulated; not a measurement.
{"formula": "Ba3Zn2In2Sn4", "space_group": "P-3m1", "property": "orbital make-up of the electronic states", "method": {"name": "r²SCAN, with Löwdin's projections of the states", "program": "our DFT code", "known_error": "In our tests on 61 crystals, our DFT code and VASP agreed within 0.05 eV on a centre and 1 point on a share nine times in ten, but another choice of orbitals often changes a share by 10 to 60% of itself, and typically moves a centre by 0.1 eV, or by 0.3 for an early metal's d and 0.7 for a metal's p."}, "notes": ["Our DFT code projects the states on free atoms' orbitals, made orthogonal by Löwdin's method, and our own script averages over energy, so counts and shares are approximate.", "A shell's centre is the mean energy of the middle 80% of its filled states, over all its element's atoms, and its marks are the means around their 10% and 90% points. Its count includes its share of the bonds, so a formally empty shell has one too.", "In our tests against measurement (in arXiv:1505.05245 and arXiv:2007.11150), r²SCAN put the d states of Zn and Cd 1.6 to 3.2 eV too high.", "Energies are from the Fermi level, and states are counted down to −17 eV. A shell may have gaps between its marks, so its centre is a mean and needn't be a level. Weight in a distant band can pull a mark far out, and the centre too.", "Densities of states are of both spins, and are converged to about 5%, except beside narrow peaks and in dips. Those at the Fermi level are averaged over about 0.1 eV, so beside a steep edge they take in its tail.", "The rest of the states lies in shells that aren't named, such as most elements' outer s, or in no orbital, as between the atoms. Most metals' empty p shells aren't projected on, so their neighbours' counts and shares take in part of that weight.", "The empty d shell of Ba is projected on for the shares, and not for the counts.", "The d shell of Ba is wide enough to take in part of the neighbours' states, so its weight at the Fermi level can be too high.", "These states are calculated without spin–orbit coupling, which would split Ba 5p, In 5p and Sn 5p."], "structure": {"cell": {"a": 4.772, "c": 18.139}, "sites": [["Ba", "1a", 0, 0, 0], ["Ba", "2c", 0, 0, 0.2708], ["Zn", "2d", "1/3", "2/3", 0.1368], ["In", "2d", "1/3", "2/3", 0.561], ["Sn", "2d", "1/3", "2/3", 0.3916], ["Sn", "2d", "1/3", "2/3", 0.8649]], "relaxed_in": "r²SCAN", "starting_structure": "a calculated one from the Alexandria database"}, "values": {"filled_shells": {"Ba 5p": {"electrons_per_atom": 6.0, "centre_eV": -14.09, "lower_mark_eV": -14.2, "upper_mark_eV": -14.0}, "Zn 3d": {"electrons_per_atom": 10.0, "centre_eV": -7.55, "lower_mark_eV": -7.8, "upper_mark_eV": -7.3}, "In 5s": {"electrons_per_atom": 1.1, "centre_eV": -6.01, "lower_mark_eV": -9.2, "upper_mark_eV": -3.3}, "In 5p": {"electrons_per_atom": 1.9, "centre_eV": -3.61, "lower_mark_eV": -8.4, "upper_mark_eV": -1.1}, "Sn 5s": {"electrons_per_atom": 1.6, "centre_eV": -7.25, "lower_mark_eV": -8.8, "upper_mark_eV": -3.7}, "Sn 5p": {"electrons_per_atom": 3.7, "centre_eV": -2.02, "lower_mark_eV": -5.3, "upper_mark_eV": -0.7}}, "states_at_the_fermi_level_per_eV_per_atom": 0.099, "mean_states_per_eV_per_atom_in_ranges_from_the_fermi_level": {"−1.5 to 0 eV": 0.52, "−0.3 to 0 eV": 0.078, "0 to 0.3 eV": 0.24, "0 to 1.5 eV": 0.46}, "shares_at_the_fermi_level_percent": {"Ba 5d": 37, "Sn 5p": 31, "In 5s": 9, "In 5p": 8, "Sn 5s": 2, "the rest": 13}, "states_at_the_fermi_level_per_eV_per_atom_of_its_element": {"Ba 5d": 0.13, "Zn 3d": 0.001, "In 5s": 0.05, "In 5p": 0.042, "Sn 5s": 0.005, "Sn 5p": 0.084}}, "ground_state": {"method": "r²SCAN", "program": "our DFT code", "energy_above_hull_meV_per_atom": 53, "magnetic_order": "none"}, "notes_on_the_results": {"notes": ["Within 1.5 eV of the Fermi level the density of states, per eV and atom and averaged over about 0.1 eV, is highest (1.03) at −0.85 eV. It stays above half of that from −1.93 to −0.68 eV, which reaches beyond those 1.5 eV. Within 1.5 eV of the Fermi level it is lowest (0.061) at −0.10 eV."]}, "run_times": {"this_property": ["Our DFT code, r²SCAN single point with density of states, 2 runs (11 atoms, 243 k-points, 1,024-point k-mesh for the density of states): 25 to 33 s each on 16 vCPUs (AMD EPYC).", "Of these, the runs added for the analysis of the shells (methods run: r²SCAN) used 8.8 vCPU-minutes.", "Of these, the runs added for the analysis of the Fermi level (methods run: r²SCAN) used 6.7 vCPU-minutes.", "A calculation may also rest on runs that weren't added for it."]}}